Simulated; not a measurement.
{"formula": "PtAg4Au3", "space_group": "C2/m", "property": "orbital make-up of the electronic states", "method": {"name": "r²SCAN, with Löwdin's projections of the states", "program": "our DFT code", "known_error": "In our tests on 61 crystals, our DFT code and VASP agreed within 0.05 eV on a centre and 1 point on a share nine times in ten, but another choice of orbitals often changes a share by 10 to 60% of itself, and typically moves a centre by 0.1 eV, or by 0.3 for an early metal's d and 0.7 for a metal's p."}, "notes": ["Our DFT code projects the states on free atoms' orbitals, made orthogonal by Löwdin's method, and our own script averages over energy, so counts and shares are approximate.", "A shell's centre is the mean energy of the middle 80% of its filled states, over all its element's atoms, and its marks are the means around their 10% and 90% points. Its count includes its share of the bonds, so a formally empty shell has one too.", "Energies are from the Fermi level, and states are counted down to −12 eV. A shell may have gaps between its marks, so its centre is a mean and needn't be a level. Weight in a distant band can pull a mark far out, and the centre too.", "Densities of states are of both spins, and are converged to about 5%, except beside narrow peaks and in dips. Those at the Fermi level are averaged over about 0.1 eV, so beside a steep edge they take in its tail.", "These states are calculated without spin–orbit coupling, which would split Au 5d and Pt 5d."], "caution": "Some of these results are doubtful; see the notes after them.", "structure": {"cell": {"a": 19.624, "b": 2.908, "c": 4.932, "beta": 104.5}, "sites": [["Pt", "2a", 0, 0, 0], ["Ag", "4i", 0.1243, 0, 0.4623], ["Ag", "4i", 0.3771, 0, 0.0349], ["Au", "2d", 0, 0.5, 0.5], ["Au", "4i", 0.2502, 0, 0.2491]], "relaxed_in": "r²SCAN", "starting_structure": "a calculated one from the Alexandria database"}, "values": {"filled_shells": {"Pt 5d": {"electrons_per_atom": 9.2, "centre_eV": -2.46, "lower_mark_eV": -5.3, "upper_mark_eV": -0.9}, "Ag 4d": {"electrons_per_atom": 9.9, "centre_eV": -4.68, "lower_mark_eV": -6.2, "upper_mark_eV": -3.0}, "Au 5d": {"electrons_per_atom": 9.8, "centre_eV": -4.36, "lower_mark_eV": -6.3, "upper_mark_eV": -2.4}}, "states_at_the_fermi_level_per_eV_per_atom": 0.31, "mean_states_per_eV_per_atom_in_ranges_from_the_fermi_level": {"−1.5 to 0 eV": 0.41, "−0.3 to 0 eV": 0.3, "0 to 0.3 eV": 0.28, "0 to 1.5 eV": 0.27}, "shares_at_the_fermi_level_percent": {"Pt 5d": 18, "Au 5d": 14, "Ag 4d": 7, "the rest": 62}, "states_at_the_fermi_level_per_eV_per_atom_of_its_element": {"Pt 5d": 0.45, "Ag 4d": 0.041, "Au 5d": 0.11}}, "ground_state": {"method": "r²SCAN", "program": "our DFT code", "energy_above_hull_meV_per_atom": 29, "magnetic_order": "none"}, "notes_on_the_results": {"notes": ["Within 1.5 eV of the Fermi level the density of states, per eV and atom and averaged over about 0.1 eV, is highest (0.82) at the lower end of that range. Within 1.5 eV of the Fermi level it is lowest (0.25) at +0.80 eV.", "The rest of the states lies in shells that aren't named, such as most elements' outer s, or in no orbital, as between the atoms. At the Fermi level it is so large that the named shells are a poor description. Most metals' empty p shells aren't projected on, so their neighbours' counts and shares take in part of that weight."]}, "run_times": {"this_property": ["Our DFT code, r²SCAN single point with density of states (8 atoms, 1,152 k-points, 7,406-point k-mesh for the density of states): 92 s on 16 vCPUs (AMD EPYC)."]}}